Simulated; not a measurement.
{"material": "amorphous HfO₂", "defect": "interstitial Zn", "method": "These results are calculated by density functional theory, in the hybrid HSE06 unless a key names another functional. The film is modelled by 6 periodic cells, with no surface, which were chosen from 12 for a low energy and a wide gap. First the learned potential PET-MAD-S 1.6 quenched them from the melt at about 70 K/ps, with springs to keep hot anions from pairing. r²SCAN then aged each by keeping whichever of over 100 local disturbances lowered it, and r²SCAN+rVV10 relaxed it to zero stress. Plain r²SCAN then relaxed its atoms once more. Each site is a random hollow of a cell. The film only relaxes about the defect, and isn't melted or annealed with it, so an impurity that was there during growth may be bonded otherwise. The search can move the defect by a bond or more, and to another place at each charge. Our plane-wave PAW DFT code relaxed each charge at fixed volume and spin, first in r²SCAN (500 eV) from distorted starts and from the neighbouring charges' structures, and then in HSE06 (450 eV) from the best of those, at Γ. Spin–orbit coupling and zero-point motion are left out. Charged cells have Kumagai and Oba's correction, and vertical levels that of Gake et al., both in our own code, with the film's dielectric constants from perturbation theory in r²SCAN, at Γ in one to three of its cells.", "known_error": "In our tests, mostly on vacancies, H and main-group guests in oxides and nitrides, a site's thermodynamic level in HSE06 moved by 0.05 eV in VASP at the same structures (root mean square), by 0.2 in a cell four times as large, and by 0.2 with 60% more starts, which moved a mean of six sites by 0.1. Most hardly moved, and a few by 1 eV or more. Those starts moved HSE06's vertical levels by 0.4 eV, and formation energies in both HSE06 and r²SCAN by 0.2, apart from two sites in Si₃N₄. Where we compared them, HSE06's gaps of such cells lay from about 1.5 eV under measured ones (SiO₂ and AlN) to about 1 over (Nb₂O₅), so whether a level near an edge is in a real film's gap isn't settled.", "check_against_measurements": "In HSE06, eleven vertical levels in amorphous oxides were 0.9 eV from measured absorption, photoemission and detrapping energies (root mean square), which misses our bar of 0.6, though an absorption also has the attraction that these leave out. The error in a change was 1.2 eV, against 2.1 for predicting none. HSE06's thermodynamic levels in two silicate glasses failed against redox potentials in melts: under 80% of pairs were in order, and changes were worse than predicting none. A melt compensates each charge and these cells don't, and the errors follow the defect's charge, by about 1 eV for each unit.", "definitions": "A level is the Fermi level at which two relaxed charges are equal in energy, whatever barrier lies between them. A vertical level keeps the atoms of its first charge, and has no attraction between electron and hole. Each method's edges are its own highest filled and lowest empty levels of the same cell with nothing added. They can be tail states, and they and the film's own traps can lie on the miscoordinated atoms that a fast quench leaves. U is the level at which a charge gains an electron less that at which it loses one. It is given only at sites where every carrier is on or beside the defect, and the spin on the Zn changes in both steps with no bond between anions made or broken, so its mean needn't be the difference of the mean levels. A carrier counts as spread if under about half of it lies in a sphere of 15 atoms' volume. So small a cell can't hold a shallow, hydrogen-like state. A state with no unpaired electron is spin-restricted. Each method has its own state of each charge, which is the lowest that it found, except that one with a spread carrier has to be 0.7 eV lower to count, and one with a carrier trapped elsewhere 0.5 eV. Charges that weren't tried can be lower, as the film itself can trap further carriers. A bond is any contact within 0.45 Å of the covalent radii's sum that no third atom bridges at over 80°. Formation energies have the Fermi level at the method's own valence edge, and exchange atoms with hcp Zn. They leave out what the glass itself gained, where undoing the defect shows a gain. If the Zn held all the change, its formal valence would be the charge.", "charges_tried": ["+2", "+1", "0"], "sites": 6, "levels": [{"charges": "+2/+1", "above_valence_edge_in_hse06_ev": {"mean": 4.4, "standard_deviation": 0.24, "sites": 6}, "below_conduction_edge_in_hse06_ev": {"mean": 1.21, "standard_deviation": 0.25, "sites": 6}, "above_valence_edge_by_site_in_hse06_ev": [4.3, 4.17, 4.26, 4.36, 4.47, 4.85], "above_valence_edge_in_r2scan_ev": {"mean": 3.53, "standard_deviation": 0.25, "sites": 6}}, {"charges": "+1/0", "above_valence_edge_in_hse06_ev": {"mean": 3.34, "standard_deviation": 0.14, "sites": 6}, "below_conduction_edge_in_hse06_ev": {"mean": 2.28, "standard_deviation": 0.13, "sites": 6}, "above_valence_edge_by_site_in_hse06_ev": [3.25, 3.11, 3.37, 3.46, 3.38, 3.47], "above_valence_edge_in_r2scan_ev": {"mean": 2.54, "standard_deviation": 0.13, "sites": 6}}, {"charges": "+2/0", "above_valence_edge_in_hse06_ev": {"mean": 3.87, "standard_deviation": 0.18, "sites": 6}, "below_conduction_edge_in_hse06_ev": {"mean": 1.75, "standard_deviation": 0.18, "sites": 6}, "above_valence_edge_by_site_in_hse06_ev": [3.78, 3.64, 3.81, 3.91, 3.92, 4.16], "above_valence_edge_in_r2scan_ev": {"mean": 3.03, "standard_deviation": 0.18, "sites": 6}}], "vertical_levels": [{"from_charge": "+1", "to_charge": "+2", "above_valence_edge_in_hse06_ev": {"mean": 2.2, "standard_deviation": 0.16, "sites": 6}, "below_conduction_edge_in_hse06_ev": {"mean": 3.41, "standard_deviation": 0.1, "sites": 6}, "above_valence_edge_by_site_in_hse06_ev": [2.3, 1.9, 2.28, 2.28, 2.29, 2.17]}, {"from_charge": "+1", "to_charge": "0", "above_valence_edge_in_hse06_ev": {"mean": 4.6, "standard_deviation": 0.18, "sites": 6}, "below_conduction_edge_in_hse06_ev": {"mean": 1.02, "standard_deviation": 0.17, "sites": 6}, "above_valence_edge_by_site_in_hse06_ev": [4.55, 4.29, 4.62, 4.8, 4.59, 4.75]}, {"from_charge": "0", "to_charge": "+1", "above_valence_edge_in_hse06_ev": {"mean": 2.06, "standard_deviation": 0.1, "sites": 6}, "below_conduction_edge_in_hse06_ev": {"mean": 3.55, "standard_deviation": 0.1, "sites": 6}, "above_valence_edge_by_site_in_hse06_ev": [2.01, 1.9, 2.08, 2.11, 2.11, 2.16]}], "u_by_charge_in_hse06_ev": {"+1": {"mean": -1.06, "standard_deviation": 0.18, "sites": 6}}, "states_in_hse06": [{"charge": "+2", "sites_where_it_is_the_lowest_of_the_charges_tried_somewhere_in_the_gap": 6, "sites_by_unpaired_electrons": {"0": 6}, "bonds_of_the_added_Zn": {"O": {"mean_number": 4.8, "mean_length_angstrom": 2.04}}, "formation_energy_in_r2scan_ev": {"mean": -3.55, "standard_deviation": 0.83, "sites": 6}}, {"charge": "+1", "sites_by_where_its_carriers_lie": {"on or beside the defect": 6}, "sites_where_it_is_the_lowest_of_the_charges_tried_somewhere_in_the_gap": 0, "sites_by_unpaired_electrons": {"1": 6}, "sites_by_element_with_most_spin": {"Zn": 6}, "spin_on_the_added_Zn_where_the_state_has_unpaired_electrons": {"mean": 0.38, "standard_deviation": 0.04, "sites": 6}, "bonds_of_the_added_Zn": {"O": {"mean_number": 3.5, "mean_length_angstrom": 2.05}, "Hf": {"mean_number": 0.5, "mean_length_angstrom": 2.85}}, "formation_energy_in_r2scan_ev": {"mean": -0.03, "standard_deviation": 0.6, "sites": 6}}, {"charge": "0", "sites_by_where_its_carriers_lie": {"on or beside the defect": 6}, "sites_where_it_is_the_lowest_of_the_charges_tried_somewhere_in_the_gap": 6, "sites_by_unpaired_electrons": {"0": 6}, "bonds_of_the_added_Zn": {"O": {"mean_number": 2.7, "mean_length_angstrom": 2.09}, "Hf": {"mean_number": 1.8, "mean_length_angstrom": 2.78}}, "formation_energy_in_r2scan_ev": {"mean": 2.51, "standard_deviation": 0.52, "sites": 6}}], "film": {"cells": 6, "atoms_in_a_cell": {"Hf": 36, "O": 72}, "atoms_of_all_its_cells_by_number_of_bonds_in_r2scan": {"Hf": {"5": 4, "6": 77, "7": 113, "8": 20, "9": 2}, "O": {"2": 9, "3": 265, "4": 152, "5": 6}}, "density_in_r2scan_rvv10_g_per_cm3": 9.64, "static_dielectric_constant_in_r2scan": 19.14, "electronic_dielectric_constant_in_r2scan": 4.52, "gap_in_hse06_ev": 5.62, "gap_in_r2scan_ev": 4.49, "cells_found_to_trap_one_hole_stably_with_nothing_added_in_hse06": "6 of 6", "level_of_that_hole_above_valence_edge_in_hse06_ev": {"mean": 1.0, "standard_deviation": 0.14, "sites": 6}, "cells_found_to_trap_one_electron_stably_with_nothing_added_in_hse06": "5 of 5", "level_of_that_electron_above_valence_edge_in_hse06_ev": {"mean": 5.04, "standard_deviation": 0.13, "sites": 5}}, "run_times": ["a batch of r²SCAN relaxations in our DFT code, 110 runs (108 to 109 atoms): 16 to 899 s each on 16 vCPUs (AMD EPYC).", "a batch of HSE06 relaxations in our DFT code, 30 runs (108 to 109 atoms): 38 to 334 s each on 16 vCPUs (AMD EPYC, Intel Xeon).", "a batch of HSE06 single points in our DFT code, 6 runs (109 atoms): 149 to 235 s each on 16 vCPUs (AMD EPYC)."]}